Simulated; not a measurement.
{"formula": "CdBeTe2", "space_group": "I-42d", "property": "Raman spectrum", "method": {"name": "harmonic modes at Γ, from force constants by displacements in r²SCAN+rVV10, and Born charges and Raman tensors by perturbation theory in r²SCAN, with Placzek's formula for a powder's areas at 532 nm and 300 K, off resonance", "program": "The DFT code, with our own scripts for the modes, their symmetries and their areas", "known_error": "In our tests on 40 insulators, half of 110 measured Raman lines were met within 1.4%, and nine in ten within 7%; the line of largest area was the one that is measured strongest in 8 of 10 crystals (whose spectra we took from memory), and no efficiency was set against a measured one."}, "notes": ["Strongest means of largest area. Widths aren't calculated, and a narrow line may stand taller.", "Only a few kinds of bond are examined in naming a mode's motion, so it may also stretch others.", "Polar modes are given at their transverse frequencies, with only the Raman area that is scattered within about 15 cm⁻¹ of those. Their longitudinal and oblique waves scatter at other frequencies, and are left out of the lines, the total and the shares.", "Stability away from Γ wasn't calculated.", "The values leave out spin–orbit coupling.", "The remaining notes are on the crystal's structure and ground state.", "The gap in r²SCAN+rVV10 is typically 20 to 30% too narrow, by our tests.", "With spin–orbit coupling a gap in r²SCAN+rVV10 is usually too narrow, so it needn't be nearer the real one than the gap without."], "caution": "Some of these results are doubtful; see the notes after them.", "structure": {"cell": {"a": 6.141, "c": 11.774}, "sites": [["Cd", "4a", 0, 0, 0], ["Be", "4b", 0, 0, 0.5], ["Te", "8d", 0.3002, 0.25, 0.125]], "relaxed_in": "r²SCAN+rVV10", "starting_structure": "a calculated one from the Alexandria database"}, "values": {"lines_allowed_by_symmetry": 13, "strongest_line_cm-1": 74, "strongest_line_percent_of_area": 42, "strongest_line_efficiency_1e-9_per_cm_per_sr": 1400, "total_efficiency_1e-9_per_cm_per_sr": 3400, "lines": [{"frequency_cm-1": 48, "symmetry": "E", "area_percent_of_strongest": null, "kinetic_energy_and_motion": "Cd 52%, Te 47%"}, {"frequency_cm-1": 68, "symmetry": "B1", "area_percent_of_strongest": "<1", "kinetic_energy_and_motion": "Cd 68%, Te 31%"}, {"frequency_cm-1": 74, "symmetry": "B2", "area_percent_of_strongest": 100, "kinetic_energy_and_motion": "Te 53%, Cd 43%"}, {"frequency_cm-1": 94, "symmetry": "E", "area_percent_of_strongest": 13, "kinetic_energy_and_motion": "Te 76%, Cd 20%"}, {"frequency_cm-1": 132, "symmetry": "A1", "area_percent_of_strongest": 82, "kinetic_energy_and_motion": "Te 100%"}, {"frequency_cm-1": 149, "symmetry": "E", "area_percent_of_strongest": 4, "kinetic_energy_and_motion": "Cd 50%, Te 49%"}, {"frequency_cm-1": 152, "symmetry": "B2", "area_percent_of_strongest": 8, "kinetic_energy_and_motion": "Te 72%, Cd 27%"}, {"frequency_cm-1": 154, "symmetry": "E", "area_percent_of_strongest": 1, "kinetic_energy_and_motion": "Te 53%, Cd 47%"}, {"frequency_cm-1": 158, "symmetry": "B1", "area_percent_of_strongest": "<1", "kinetic_energy_and_motion": "Te 68%, Cd 31%"}, {"frequency_cm-1": 398, "symmetry": "E", "area_percent_of_strongest": "<1", "kinetic_energy_and_motion": "Be 96%; stretches Be–Te"}, {"frequency_cm-1": 417, "symmetry": "B2", "area_percent_of_strongest": 8, "kinetic_energy_and_motion": "Be 93%; stretches Be–Te"}, {"frequency_cm-1": 434, "symmetry": "E", "area_percent_of_strongest": 18, "kinetic_energy_and_motion": "Be 97%; stretches Be–Te"}, {"frequency_cm-1": 456, "symmetry": "B1", "area_percent_of_strongest": 3, "kinetic_energy_and_motion": "Be 99%; stretches Be–Te"}], "optical_modes_by_where_symmetry_allows_them": {"Raman": "A1 + 3B1", "Raman and infrared": "3B2 + 6E", "neither Raman nor infrared": "2A2"}, "mean_electronic_permittivity": 7.36}, "ground_state": {"method": "r²SCAN+rVV10", "program": "dft", "energy_above_hull_meV_per_atom": 18, "magnetic_order": "none"}, "notes_on_the_results": {"notes": ["Its lines under 50 cm⁻¹ aren't counted among the strongest, in the shares or in the efficiencies. They lie close to the laser's own line, and their areas go nearly as the inverse square of an unsure frequency. As calculated, and in percent of the strongest line above 50 cm⁻¹, the area is 16 at 48 cm⁻¹.", "The line at 132 cm⁻¹ is 82% as strong as the strongest, so a small error could make them change places.", "In the vibration at 74 cm⁻¹, with the largest move of an atom taken as 0.1 Å, the first-order changes of length include −0.04 to +0.04 Å for Cd–Te (2.81 Å long).", "With a least direct gap of only 2.35 eV in r²SCAN+rVV10, the Raman strengths are rough, and in our test a gap of 1.2 eV gave ZnO the wrong strongest line. They grow fast as a gap narrows, so any error in the gap shows in them, and a laser of 2.33 eV that is near the real gap, or above it, gives other strengths, by resonance."]}, "run_times": {"this_property": ["r²SCAN+rVV10 finite-difference Γ-point phonons with their ground state (8 atoms, 75 k-points): 30 s on 16 vCPUs (AMD EPYC).", "r²SCAN DFPT permittivity and Born charges with their ground state (8 atoms, 75 k-points, further k-points of its own for the field's response): 21 s on 16 vCPUs (AMD EPYC).", "r²SCAN DFPT Raman tensors and χ⁽²⁾ with their ground state (8 atoms, 4×4×4 k-mesh, 7×7×7 k-mesh for the density and further k-points of its own for the field's response): 88 s on 16 vCPUs (AMD EPYC).", "Together these used 37 vCPU-minutes."]}}